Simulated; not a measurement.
{"formula": "Tl2Cr2SnSe6", "space_group": "C2/m", "property": "altermagnetism and spin splitting", "method": {"name": "r²SCAN+rVV10", "program": "dft", "known_error": "Its classing of a given order agreed with a second analysis for all 137 antiferromagnets in our tests, so it is as sure as the calculated order and structure."}, "notes": ["These values belong to the calculated collinear order, which may well not be the real one, and another order would have others.", "The values leave out spin–orbit coupling.", "The remaining notes are on the crystal's structure and ground state.", "Without a U, the gap in r²SCAN+rVV10 of a compound with moments on an open d shell can be several times too narrow.", "r²SCAN+rVV10 can choose the wrong magnetic order, or give one to a crystal that really has none."], "values": {"is_altermagnet": false, "largest_spin_moment_within_a_sphere_μB": 2.89}, "structure": {"cell": {"a": 6.512, "b": 11.339, "c": 7.935, "beta": 105.11}, "sites": [["Tl", "4g", 0, 0.1598, 0], ["Cr", "4h", 0, 0.332, 0.5], ["Sn", "2c", 0, 0, 0.5], ["Se", "4i", 0.2945, 0, 0.3148], ["Se", "8j", 0.2357, 0.1739, 0.6876]], "relaxed_in": "r²SCAN+rVV10", "starting_structure": "a calculated one from the Alexandria database"}, "ground_state": {"method": "r²SCAN+rVV10", "program": "dft", "energy_above_hull_meV_per_atom": 0, "magnetic_order": "antiferromagnetic"}, "notes_on_the_results": {"notes": ["In the calculated order, spins are opposed in half of the Cr–Cr pairs at 3.75 Å and in none at 3.81 Å. The real crystal's pattern can be another.", "It isn't an altermagnet, since a translation takes one spin's atoms to the other's, which makes the two spins' bands the same at every k-point. None of the orders that were searched is one."]}}